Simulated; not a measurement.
{"formula": "HfRh3Ga2", "space_group": "P-3m1", "property": "relaxed structure and formation energy", "method": {"name": "r²SCAN", "program": "dft", "known_error": "On alloys and other crystals with few anions or none in our tests, it missed measured formation enthalpies by 0.05 eV per atom and volumes by 1.5% on average. Its competing phases and elements may have used any of our builds. Put on one zero, their energies agreed within 0.13 meV per atom in nine of ten, but about one magnetic run in fifty ended in another state."}, "notes": ["A learned potential took the relaxation's first steps, and DFT finished it. No distortion of lower symmetry was looked for, except any that an order of spins or orbitals brings, so the crystal may be unstable against one.", "The values with spin–orbit coupling rest on a further run, with no atom moved. All the others leave it out.", "The hull is built from a list of measured and predicted phases of these elements, in the same method. Most of those were relaxed by a learned potential and then loosely by DFT, which in a few left the potential's cell as it was.", "In our tests the cohesive energies of 22 transition metals missed by 0.4 eV per atom on average, and a compound carries its elements' errors in proportion.", "The states at the Fermi level are averaged over about 0.1 eV.", "A label such as Rh1 counts that element's sites, in the structure's order.", "The formation energy is relative to hcp Hf, fcc Rh and α-Ga.", "Our list of phases has no other structure of this formula, so none was compared."], "caution": "Some of these results are doubtful; see the notes after them.", "values": {"formation_energy_eV_per_atom": -0.862, "energy_above_hull_meV_per_atom": 33, "cohesive_energy_eV_per_atom": 5.59, "band_gap_eV": 0.0, "states_at_fermi_level_per_eV_per_atom": 0.73, "unenhanced_sommerfeld_coefficient_mJ_per_K2_per_mol_of_atoms": 1.72, "density_g_per_cm3": 11.77, "volume_Å3_per_atom": 14.74, "magnetic_order": "none", "formation_energy_with_spin_orbit_eV_per_atom": -0.863, "band_gap_with_spin_orbit_eV": 0.0, "states_at_fermi_level_with_spin_orbit_per_eV_per_atom": 0.69, "dimensions_of_bonding": 3, "is_polar": false, "nearest_neighbours_Å": {"Rh–Ga": 2.53, "Hf–Rh": 2.69}, "neighbours": {"Hf": "8 Rh (1 at 2.69, 6 at 2.70 and 1 at 2.73 Å) and 6 Ga (3 at 3.06 and 3 at 3.13 Å)", "Rh1": "5 Ga (1 at 2.53, 3 at 2.63 and 1 at 2.83 Å), 3 Hf at 2.70 Å and 3 Rh at 3.05 Å", "Rh2": "7 Ga (1 at 2.59, 3 at 2.65 and 3 at 2.70 Å), 1 Hf at 2.69 Å and 6 Rh (3 at 3.00 and 3 at 3.05 Å)", "Rh3": "4 Ga (3 at 2.67 and 1 at 2.69 Å), 4 Hf (3 at 2.70 and 1 at 2.73 Å) and 3 Rh at 3.08 Å", "Ga1": "8 Rh (6 at 2.67 and 2 at 2.83 Å) and 6 Hf at 3.13 Å", "Ga2": "8 Rh (2 at 2.53 and 6 at 2.65 Å) and 6 Ga at 3.09 Å", "Ga3": "8 Rh at 2.59 to 2.70 Å, 3 Hf at 3.06 Å and 3 Ga at 3.09 Å"}, "lowest_mixture_of_other_formulas": [{"formula": "Rh2HfGa", "space_group": "I4/mmm", "share_of_atoms": 0.667, "formation_energy_eV_per_atom": -0.979, "structure_is_from": "OQMD"}, {"formula": "RhGa", "space_group": "Pm-3m", "share_of_atoms": 0.333, "formation_energy_eV_per_atom": -0.727, "structure_is_from": "the Materials Project"}], "energy_above_that_mixture_meV_per_atom": 33}, "structure": {"cell": {"a": 4.368, "c": 10.702}, "sites": [["Hf", "2d", "1/3", "2/3", 0.1727], ["Rh", "2c", 0, 0, 0.264], ["Rh", "2d", "1/3", "2/3", 0.424], ["Rh", "2d", "1/3", "2/3", 0.9176], ["Ga", "1a", 0, 0, 0], ["Ga", "1b", 0, 0, 0.5], ["Ga", "2d", "1/3", "2/3", 0.666]], "relaxed_in": "r²SCAN", "before_relaxation": {"source": "a calculated one from the Alexandria database", "space_group": "P-3m1", "cell": {"a": 4.405, "c": 10.795}, "sites": [["Hf", "2d", "1/3", "2/3", 0.1725], ["Rh", "2c", 0, 0, 0.2628], ["Rh", "2d", "1/3", "2/3", 0.4236], ["Rh", "2d", "1/3", "2/3", 0.9175], ["Ga", "1a", 0, 0, 0], ["Ga", "1b", 0, 0, 0.5], ["Ga", "2d", "1/3", "2/3", 0.6665]]}}, "notes_on_the_results": {"notes": ["In a separate calculation of its elastic constants at 0 K, a strain lowered the structure's energy, so it came out mechanically unstable. These values are for it undistorted.", "No lower state came from starting with parallel or opposed spins."]}, "run_times": {"relaxation_and_ground_state": ["The learned potential PET-MAD, first guess at the structure, which DFT may not use (12 atoms): 11 s on 4 vCPUs (AMD EPYC).", "r²SCAN single point, 12 runs (12 atoms): from 14 s (243 k-points, light settings) to 35 s (243 k-points, spin-polarised, light settings) on 4 vCPUs (AMD EPYC), summing to 4.9 min.", "r²SCAN relaxation (12 atoms, 243 k-points, 5 steps): 9 s on 16 vCPUs (AMD EPYC).", "r²SCAN single point with band energies (12 atoms, 243 k-points, bands at 139 k-points): 13 s on 16 vCPUs (AMD EPYC).", "r²SCAN single point with density of states (12 atoms, 144 k-points, 1,152-point k-mesh for the density of states): 10 s on 16 vCPUs (AMD EPYC).", "r²SCAN+SOC single point with density of states (12 atoms, 144 k-points, 1,152-point k-mesh for the density of states): 29 s on 16 vCPUs (AMD EPYC).", "Together these used 36 vCPU-minutes."]}}